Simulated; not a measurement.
{"formula": "CoNi3As2", "space_group": "Ibam", "property": "magnetocrystalline anisotropy and orbital moments", "method": {"name": "r²SCAN with spin–orbit coupling, in the projected form, by second variation, summed by tetrahedra", "program": "dft", "known_error": "On 20 ferromagnetic metals in our tests, given their measured structures and orders, it had the measured easy direction for 16 and the anisotropy constant within a factor of two for 10, but another order can reverse its sign. r²SCAN has no unique form for spins that can tilt. On 60 random magnets with small cells, in the DFT code but with smearing, older PAW data and coarser k-meshes, the spin–orbit part in its multicollinear form, which we trust less, differed from the projected form's by a median of 21%, and had the other sign for 6. In the projected form, second variation came within 10% of self-consistent runs for 56 of the 58 of those that had both."}, "notes": ["The anisotropy is for 0 K, and includes the dipolar energy. We haven't tested the orbital moments against measurements.", "An element's sites are numbered as they come in the structure.", "The remaining notes are on the crystal's structure and ground state.", "r²SCAN puts the magnetic metals Cr, Fe and Co too low in energy beside many of their compounds, so one that has been made can seem unstable, most of all where that element is among its competing phases."], "caution": "The crystal's structure or ground state is in some doubt; see the notes after the results.", "structure": {"cell": {"a": 5.049, "b": 11.465, "c": 5.084}, "sites": [["Co", "4a", 0, 0, 0.25], ["Ni", "4b", 0.5, 0, 0.25], ["Ni", "8j", 0.245, 0.3303, 0], ["As", "8j", 0.2414, 0.1316, 0]], "relaxed_in": "r²SCAN", "starting_structure": "a calculated one from the Alexandria database"}, "values": {"anisotropy_constant_MJ_per_m3": 0.071, "anisotropy_energy_meV_per_magnetic_atom": 0.033, "easy_axis": "a", "hard_axis": "c", "direction_is_clear_of_the_k_point_error": true, "orbital_moments_μB": {"spins along a": {"Co": 0.015}, "spins along b": {"Co": 0.014}}}, "ground_state": {"method": "r²SCAN", "program": "dft", "energy_above_hull_meV_per_atom": 71, "magnetic_order": "antiferromagnetic", "kind_of_order_is_decided_in_this_method": false}, "notes_on_the_results": {"notes": ["In the calculated order, spins are opposed in all of the Co–Co pairs at 2.54 Å. The real crystal's pattern can be another.", "Spin–orbit coupling is added to the collinear state by second variation. In r²SCAN the spin moments within atomic spheres are Co ±0.35, Ni1 ±0.03 μB.", "The easiest direction is a. Spins along b cost 0.0328 meV per magnetic atom more, and along c, the hardest, 0.0525. The barrier between the first two is K = 0.071 MJ/m³, to within about 0.006 from the k-points and how they are summed.", "In meV per magnetic atom, the energy along b less that along a is made of +0.0301 from spin–orbit coupling in second variation with smearing, +0.0025 from removing the smearing and +0.0002 from the dipolar fields between the atoms (without a sample's shape). Half the change in each element's spin–orbit energy is Co +0.0204, Ni +0.0032, As +0.0066. That splits what two elements cause together equally between them, and would add up to the first part if second order were exact.", "Orbital moments are means over a site's atoms, projected on orthogonalised (Löwdin) atomic orbitals, in second variation, and positive where parallel to the atom's spin.", "The dipolar part is summed over the spin density of the run without spin–orbit coupling. It leaves out each atom's field on itself, taking an atom to be all the points that lie nearest to it.", "In its projected form, r²SCAN sees the spin density only along the direction that is being tested, so a tilt of the spins away from that direction has no exchange field.", "The moments in this calculation differ from the ground state's by up to 0.11 μB, so it may be in another electronic state, with another anisotropy.", "The finest k-mesh has 2,048 points. The directions' energies are summed on it by tetrahedra, which have no smearing but converge more slowly with the k-mesh. The density, the spin and orbital moments and the elements' shares have a Gaussian smearing of 0.1 eV. The PAW data and the cutoff, of 561 eV, are the defaults of the DFT code.", "The remaining notes are on the crystal's structure and ground state.", "The magnetic order is undecided, since the lowest states are too close to rank with confidence. DFT often gives a metal weak moments that the real one lacks, so this one's may not be real."]}, "run_times": {"this_property": ["r²SCAN single point (12 atoms, 256 k-points, spin-polarised): 35 s on 8 vCPUs (Intel Xeon).", "NumPy and SciPy, dipolar sum over the spin density: 4 s on 8 vCPUs (Intel Xeon).", "r²SCAN single point with force-theorem magnetic anisotropy, continued from the converged state, 2 runs (12 atoms, 256 k-points, spin-polarised): 63 s and 4.2 min (2,048-point k-mesh for the non-self-consistent bands) on 8 vCPUs (Intel Xeon).", "Together these used 47 vCPU-minutes."]}}